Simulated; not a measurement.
{"formula": "PdAu3", "space_group": "Pm-3m", "property": "relaxed structure and ground state", "method": {"name": "r²SCANh", "program": "dft", "in_general": "The crystal is relaxed with density functional theory in a plane-wave PAW code, using r²SCANh, a hybrid of r²SCAN with a tenth of exact exchange, with spin. DFT starts from a learned potential's guess (PET-MAD or PET-OMat) where that lies near the starting structure, and from the starting structure too where the guess goes far. A few collinear magnetic orders are tried wherever a moment survives, and the relaxation keeps the starting symmetry unless such an order lowers it. All this is at 0 K, for perfectly ordered crystals, without zero-point energy, spin–orbit coupling, a Hubbard U or long-range dispersion forces. Here r²SCAN relaxes each crystal first and searches its magnetic orders. r²SCANh then relaxes it again on a coarser k-mesh, and its energy is corrected to the usual mesh by the change that r²SCAN shows between the two. That leaves an error of about 2 meV per atom in an insulator, and up to 20 in a metal. Where both functionals give a crystal no moments and a gap of over 0.15 eV, and r²SCAN shows that the coarser mesh displaces its structure, that is corrected in the same way.", "caveats": ["It usually exists as a random alloy. This is an ordered model of it, of the Cu₃Au type."]}, "notes": ["r²SCANh began from r²SCAN's result, and ran on a coarser k-mesh. Its energy is corrected to the usual mesh by the change that r²SCAN shows between the two, which in a metal leaves it uncertain by 5 to 20 meV per atom."], "structure": {"cell": {"a": 4.064}, "sites": [["Pd", "1a", 0, 0, 0], ["Au", "3c", 0, 0.5, 0.5]], "relaxed_in": "r²SCANh", "starting_structure": "a calculated one from the Materials Project", "before_relaxation": {"space_group": "Pm-3m", "cell": {"a": 4.071}, "sites": [["Pd", "1a", 0, 0, 0], ["Au", "3c", 0, 0.5, 0.5]]}}, "values": {"volume_Å3_per_atom": 16.78, "density_g_per_cm3": 17.25, "formation_energy_eV_per_atom": -0.097, "band_gap_eV": 0.0, "magnetic_order": "none"}, "notes_on_the_results": {"notes": ["Relaxed PdAu₃: space group Pm-3m, 4 atoms in the primitive cell, 16.78 Å³ per atom, 17.25 g/cm³", "Neighbours: Pd has 12 Au at 2.87 Å [cuboctahedron]. Au has 4 Pd at 2.87 Å and 8 Au at 2.87 Å [cuboctahedron].", "Formation energy: −0.097 eV per atom, from fcc Pd (space group Fm-3m, ferromagnetic in the lowest state that our search found in r²SCANh, unlike the real metal) and fcc Au (space group Fm-3m).", "Magnetism: no moments. No lower state with moments came from a search in r²SCAN, or from a start with high spins in r²SCANh.", "r²SCAN had relaxed the crystal to 16.82 Å³ per atom.", "Band gap (r²SCANh): none, so it is a metal."]}, "run_times": {"this_calculation": ["The learned potential PET-MAD, first guess at the structure, which DFT may not use (4 atoms): 17 s on 4 vCPUs (AMD EPYC).", "r²SCAN single point, 6 runs (4 atoms): from 3 s (128 k-points, spin-polarised) to 4 s (3,456 k-points) on 4 vCPUs (AMD EPYC), summing to 19 s.", "r²SCAN relaxation, 2 runs (4 atoms): 4 s (9×9×9 k-mesh, 5 steps) and 7 s (3,456 k-points, 4 steps) on 4 vCPUs (AMD EPYC).", "r²SCANh single point, 3 runs (4 atoms, 500 k-points): from 16 s to 32 s (spin-polarised) on 16 vCPUs (AMD EPYC), summing to 79 s.", "r²SCANh relaxation (4 atoms, 500 k-points, 4 steps): 96 s on 16 vCPUs (Intel Xeon).", "Together these used 50 vCPU-minutes."]}}